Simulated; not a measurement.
{"property": "binding energies and charge levels of a defect pair", "host": "wurtzite GaN", "formula": "GaN", "space_group": "P6_3mc", "defect": "B on a site of Ga next to an interstitial N", "symbol": "B_Ga–N_i", "method": "The defects' values and the gaps are calculated by DFT, and not measured. The main ones are the hybrid HSE06's, with r²SCAN's beside them where those were obtained. The program is the DFT code, a plane-wave PAW code, at 420 eV, with one mean-value k-point in each supercell. In every functional the cell is held at r²SCAN's lattice, and the host's sites and the distances between them are r²SCAN's. At each charge r²SCAN relaxed many starts in the small cell (sites, bonds made or broken, spins and random moves), and the best of those in the main cell. HSE06 then relaxed the best few at the charges that might be stable, with further starts where a carrier might settle on one atom. Charged cells have Kumagai and Oba's correction (Phys. Rev. B 89, 195205), by our own code, with the static permittivity. Band edges are the perfect crystal's in the same functional, a hybrid's from a coarse mesh plus r²SCAN's change to a fine one, and they aren't shifted to the measured gap. As a check of the size, r²SCAN's lowest structures were relaxed again in the large cell. There is no spin–orbit coupling, dispersion term or vibrational energy. Each run's spin is collinear and fixed. Open shells with no net spin were tried only on dangling bonds in a covalent crystal, or where some moments had turned over by themselves. Holes on separate anions were mostly tried only with parallel spins, so their net spin is undecided.", "known_error": "Against 60 measured levels of pairs, most of them in Si and none a deep one in an oxide, this method's HSE06 missed by 0.09 eV on average and by at most 0.42, so close levels or spins may be in the wrong order, and 14 of the 60 came out metastable or at or beyond a band's edge. Against 18 measured binding energies HSE06 missed by 0.21 eV on average and by at most 0.74, nearly always binding too strongly. Other functionals' values weren't checked against measurements. Levels in wide-gap oxides and nitrides are probably less sure, since they move with the share of exact exchange. The large cell moved about 95% of r²SCAN's levels and bindings by 0.09 eV or less, though it tends to move a layered host's further. Searching 61 defects again, with three times the random moves, found a lower state in HSE06 for 5 of them, by 0.2 to 0.5 eV, and at 7 of 183 stable charges.", "definitions": "The two parts are nearest neighbours of their kinds of site, and an interstitial lies beside its partner or on an atom beside it. A binding energy is the separate parts' energy less the pair's, so it's positive where they attract. At a fixed charge the parts share it in the cheapest way that their counted states allow, which may leave a hole (h⁺) or an electron (e⁻) to the crystal. At a given Fermi level each has its own stable charge, and electrons come and go at that level. A neutral defect is the lowest of its neutral state and its charged ones with their carriers given to the crystal, at the band's edge or self-trapped. Each charge has the lowest sites, shape and spin that were found for it, so a level may join states on unlike sites. Levels are thermodynamic. Stable charges, structures and unlabelled values are HSE06's. A level at or just beyond an edge is of a localised state, and may lie inside the real gap, above all where HSE06's is too narrow. Another functional's values are for the same charges, from its own valence band, and may lie outside its own gap. They're left out where no such state was obtained in it, or its lowest isn't counted. A state isn't counted if a carrier has over 30% of its weight spread on the far half of the atoms, so shallow, hydrogen-like levels are missing, and such a donor or acceptor shows as charged across the gap. Nor is one in which the host breaks down at an extreme charge, by joining its anions with more holes than the parts bring or by further atoms leaving their sites, though most that have a milder charge's shape do count, as do most pairs with v_O at +2. Such states weren't searched in full. A state's energy is its cell's less the perfect cell's, with its electrons exchanged at the valence band's top and no reservoir for its atoms. Its nearest atoms are in Å from its middle. An atom's moment is the spin in its share of the cell, which can be a neighbour's dangling bond's. A small v is a vacancy.", "notes_with_values_in_HSE06_unless_they_name_another_method": [], "band_gap_eV": {"HSE06": 3.2, "r2SCAN": 2.35}, "binding_energies": {"at_fixed_charge": [{"reaction": "B_Ga(+1) + N_i(+2) → B_Ga–N_i(+3)", "binding_eV": {"HSE06": 1.78, "r2SCAN": 1.58, "r2SCAN_in_the_large_cell": 1.58}}, {"reaction": "B_Ga(0) + N_i(+2) → B_Ga–N_i(+2)", "binding_eV": {"HSE06": 1.58, "r2SCAN": 1.36, "r2SCAN_in_the_large_cell": 1.36}}, {"reaction": "B_Ga(0) + N_i(+1) → B_Ga–N_i(+1)", "binding_eV": {"HSE06": 1.01, "r2SCAN": 0.97, "r2SCAN_in_the_large_cell": 0.94}}, {"reaction": "B_Ga(0) + N_i(0) → B_Ga–N_i(0)", "binding_eV": {"HSE06": 1.53, "r2SCAN": 1.46, "r2SCAN_in_the_large_cell": 1.44}}, {"reaction": "B_Ga(0) + N_i(-1) → B_Ga–N_i(-1)", "binding_eV": {"HSE06": 1.64, "r2SCAN": 1.6, "r2SCAN_in_the_large_cell": 1.58}}], "by_fermi_level_in_HSE06": [{"fermi_level": "the valence band's top", "reaction": "B_Ga(+1) + N_i(+3) + e⁻ → B_Ga–N_i(+3)", "binding_eV": {"HSE06": 1.76}}, {"fermi_level": "mid-gap", "reaction": "B_Ga(0) + N_i(+1) + e⁻ → B_Ga–N_i(0)", "binding_eV": {"HSE06": 1.13}}, {"fermi_level": "the conduction band's bottom", "reaction": "B_Ga(0) + N_i(-1) → B_Ga–N_i(-1)", "binding_eV": {"HSE06": 1.64}}], "between_neutral_defects_in_HSE06": {"binding_eV": {"HSE06": 1.53}, "with_their_carriers_in_the_crystal": []}}, "stable_charges_in_HSE06": [3, 2, 1, 0, -1], "charge_transition_levels": [{"transition": "(+3/+2)", "above_valence_band_eV": {"HSE06": 0.25, "r2SCAN": -0.21, "r2SCAN_in_the_large_cell": -0.23}, "below_conduction_band_in_HSE06_eV": 2.95}, {"transition": "(+2/+1)", "above_valence_band_eV": {"HSE06": 0.9, "r2SCAN": 0.22, "r2SCAN_in_the_large_cell": 0.25}, "below_conduction_band_in_HSE06_eV": 2.3}, {"transition": "(+1/0)", "above_valence_band_eV": {"HSE06": 1.48, "r2SCAN": 0.99, "r2SCAN_in_the_large_cell": 0.98}, "below_conduction_band_in_HSE06_eV": 1.72}, {"transition": "(0/-1)", "above_valence_band_eV": {"HSE06": 2.48, "r2SCAN": 1.91, "r2SCAN_in_the_large_cell": 1.91}, "below_conduction_band_in_HSE06_eV": 0.71}], "parts_alone": {"B_Ga": {"stable_charges_in_HSE06": [1, 0], "charge_transition_levels": [{"transition": "(+1/0)", "above_valence_band_eV": {"HSE06": 0.04, "r2SCAN": -0.42, "r2SCAN_in_the_large_cell": -0.44}, "below_conduction_band_in_HSE06_eV": 3.15}]}, "N_i": {"stable_charges_in_HSE06": [3, 2, 1, 0, -1], "charge_transition_levels": [{"transition": "(+3/+2)", "above_valence_band_eV": {"HSE06": 0.02, "r2SCAN": -0.53, "r2SCAN_in_the_large_cell": -0.51}, "below_conduction_band_in_HSE06_eV": 3.18}, {"transition": "(+2/+1)", "above_valence_band_eV": {"HSE06": 0.33, "r2SCAN": -0.17, "r2SCAN_in_the_large_cell": -0.16}, "below_conduction_band_in_HSE06_eV": 2.86}, {"transition": "(+1/0)", "above_valence_band_eV": {"HSE06": 1.99, "r2SCAN": 1.48, "r2SCAN_in_the_large_cell": 1.48}, "below_conduction_band_in_HSE06_eV": 1.2}, {"transition": "(0/-1)", "above_valence_band_eV": {"HSE06": 2.6, "r2SCAN": 2.05, "r2SCAN_in_the_large_cell": 2.05}, "below_conduction_band_in_HSE06_eV": 0.6}]}}, "states": [{"method": "HSE06", "charge": 3, "stable_for_fermi_levels_eV": [0.0, 0.25], "net_spin_μB": 0, "structure": "One N lies 0.75 Å from a 4-fold site of Ga, with 2 N at 1.30 Å and 1 B at 1.48 Å. One B lies 0.73 Å from a 4-fold site of Ga, with 3 N at 1.45 to 1.48 Å. Those two atoms are 1.48 Å apart.", "energy_eV": {"HSE06": 3244.778}, "of_which_Kumagai_Oba_correction_eV": 1.328, "nearest_atoms": ["N 0.53 -0.30 -0.42", "B -0.53 0.30 0.42", "N 0.30 -1.54 -0.75", "N 1.49 0.52 -0.75", "N -0.22 0.12 1.83", "N -1.55 0.89 -0.42", "Ga -1.75 1.01 2.67"], "next_state_found": {"method": "HSE06", "higher_by_eV": {"HSE06": 0.12}, "net_spin_μB": 0, "structure": "One B lies 0.61 Å from a 4-fold site of Ga, with 3 N at 1.52 Å. One N lies 0.79 Å from a 4-fold site of N, with 1 N at 1.09 Å. Those two atoms are 2.53 Å apart. Of the host's other atoms, these have drawn apart: Ga–N from 1.95 to 2.86 Å and Ga–N from 1.95 to 2.67 Å."}}, {"method": "HSE06", "charge": 2, "stable_for_fermi_levels_eV": [0.25, 0.9], "net_spin_μB": 1, "structure": "One B lies 0.71 Å from a 4-fold site of Ga, with 3 N at 1.45 to 1.47 Å. One N lies 0.74 Å from a 4-fold site of Ga, with 2 N at 1.39 Å and 1 B at 1.45 Å. Those two atoms are 1.45 Å apart. Its largest moments, in μB, are 0.53 on N, 0.12 on N and 0.12 on N.", "energy_eV": {"HSE06": 3245.026}, "of_which_Kumagai_Oba_correction_eV": 0.583, "nearest_atoms": ["B 0.00 -0.60 0.41", "N 0.00 0.60 -0.41", "N 1.27 1.03 -0.77", "N -1.27 1.03 -0.77", "N 0.00 -0.28 1.83", "N 0.00 -1.81 -0.42", "Ga 0.01 -2.03 2.66"], "next_state_found": {"method": "HSE06", "higher_by_eV": {"HSE06": 0.25}, "net_spin_μB": 1, "structure": "One B lies 0.57 Å from a 4-fold site of Ga, with 3 N at 1.52 to 1.53 Å. One N lies 0.64 Å from a 4-fold site of N, with 1 N at 1.16 Å and 1 Ga at 2.04 Å. Those two atoms are 2.40 Å apart. Of the host's other atoms, these have drawn apart: Ga–N from 1.95 to 2.89 Å. Its largest moments, in μB, are 0.59 on N and 0.21 on N."}}, {"method": "HSE06", "charge": 1, "stable_for_fermi_levels_eV": [0.9, 1.48], "net_spin_μB": 2, "structure": "One B lies on a 4-fold site of Ga, with 4 N at 1.60 to 1.65 Å. One N lies 0.76 Å from a 4-fold site of N, with 1 N at 1.26 Å, 1 B at 1.61 Å and 1 Ga at 2.12 Å. Those two atoms are 1.61 Å apart. Of the host's other atoms, these have drawn apart: Ga–N from 1.95 to 2.57 Å. Its largest moments, in μB, are 0.82 on N and 0.76 on N.", "energy_eV": {"HSE06": 3245.928}, "of_which_Kumagai_Oba_correction_eV": 0.128, "nearest_atoms": ["B 0.60 -0.35 0.41", "N -0.60 0.35 -0.41", "N -1.60 0.93 0.10", "N 1.83 0.52 -0.13", "N 0.46 -1.85 -0.13", "N 0.39 -0.22 2.04", "Ga -1.16 0.67 -2.42"], "next_state_found": {"method": "HSE06", "higher_by_eV": {"HSE06": 0.06}, "net_spin_μB": 2, "structure": "One B lies on a 4-fold site of Ga, with 4 N at 1.59 to 1.63 Å. One N lies 0.77 Å from a 4-fold site of N, with 1 N at 1.26 Å, 1 B at 1.59 Å and 1 Ga at 2.11 Å. Those two atoms are 1.59 Å apart. Of the host's other atoms, these have drawn apart: Ga–N from 1.95 to 2.56 Å. Its largest moments, in μB, are 0.82 on N and 0.77 on N."}}, {"method": "HSE06", "charge": 0, "stable_for_fermi_levels_eV": [1.48, 2.48], "net_spin_μB": 1, "structure": "One N lies between the sites, with 1 N at 1.35 Å, 1 B at 1.50 Å and 1 Ga at 2.17 Å. One B lies 0.35 Å from a 4-fold site of Ga, with 4 N at 1.50 to 1.65 Å. Those two atoms are 1.50 Å apart. Its largest moments, in μB, are 0.61 on N and 0.23 on N.", "energy_eV": {"HSE06": 3247.404}, "of_which_Kumagai_Oba_correction_eV": 0, "nearest_atoms": ["N 0.65 -0.38 0.00", "B -0.65 0.38 0.00", "N 1.46 -0.84 -0.97", "N -0.47 1.86 -0.69", "N -1.84 -0.51 -0.69", "N -0.66 0.39 1.65", "Ga 1.08 -0.62 2.12", "Ga 1.29 -2.68 -0.18", "Ga 2.97 0.23 -0.18"], "next_state_found": {"method": "HSE06", "higher_by_eV": {"HSE06": 0.08}, "net_spin_μB": 1, "structure": "One N lies between the sites, with 1 N at 1.37 Å, 1 B at 1.48 Å and 1 Ga at 2.10 Å. One B lies 0.32 Å from a 4-fold site of Ga, with 4 N at 1.48 to 1.67 Å. Those two atoms are 1.48 Å apart. Its largest moments, in μB, are 0.64 on N and 0.13 on N."}}, {"method": "HSE06", "charge": -1, "stable_for_fermi_levels_eV": [2.48, 3.2], "net_spin_μB": 0, "structure": "One N lies between the sites, with 1 B at 1.45 Å, 1 N at 1.45 Å and 1 Ga at 1.99 Å. One B lies 0.33 Å from a 4-fold site of Ga, with 4 N at 1.45 to 1.69 Å. Those two atoms are 1.45 Å apart.", "energy_eV": {"HSE06": 3249.889}, "of_which_Kumagai_Oba_correction_eV": 0.201, "nearest_atoms": ["N 0.62 -0.37 0.03", "B -0.62 0.37 -0.03", "N 1.51 -0.85 -1.02", "N -0.71 0.43 1.61", "N -0.50 1.89 -0.76", "N -1.89 -0.49 -0.76", "Ga 1.06 -0.60 1.96", "Ga 1.25 -2.60 -0.25", "Ga 2.90 0.24 -0.26"], "next_state_found": {"method": "HSE06", "higher_by_eV": {"HSE06": 0.23}, "net_spin_μB": 0, "structure": "One B lies on a 4-fold site of Ga, with 4 N at 1.50 to 1.70 Å. One N lies 0.77 Å from a 4-fold site of N, with 1 N at 1.42 Å, 1 B at 1.50 Å and 1 Ga at 1.87 Å. Those two atoms are 1.50 Å apart. Of the host's other atoms, these have drawn together: Ga–N from 3.23 to 2.15 Å. Of the host's other atoms, these have drawn apart: Ga–N from 1.95 to 2.69 Å."}}], "search": {"charges_tried": [-3, -2, -1, 0, 1, 2, 3, 4, 5], "r2SCAN_relaxations_in_the_small_cell": 576, "r2SCAN_relaxations_in_the_main_cell": 66, "HSE06_relaxations": 31}, "host_crystal": {"lattice": "relaxed in r²SCAN", "primitive_cell_Å": ["3.1830 0.0000 0.0000", "-1.5915 2.7566 0.0000", "0.0000 0.0000 5.1833"], "atoms_Å": ["Ga 0.0000 1.8377 0.0001", "Ga 1.5915 0.9189 2.5917", "N 0.0000 1.8377 1.9530", "N 1.5915 0.9189 4.5447"], "static_permittivity_in_r2SCAN_xx_yy_zz": [9.6, 9.6, 10.6], "supercells": {"small": {"atoms": 72, "nearest_image_Å": 9.9}, "main": {"atoms": 156, "nearest_image_Å": 12.6, "matrix": [[3, -1, 1], [-2, -3, 2], [1, -2, -2]], "k_point": [0.23, 0.27, 0.25]}, "large": {"atoms": 312, "nearest_image_Å": 16.4}}}, "run_times": ["search of many r²SCAN relaxations, four at a time, in the small cell, 13 runs (72 to 73 atoms): 838 to 1,689 s each on 16 vCPUs (AMD EPYC).", "r²SCAN relaxation, in the main cell, 67 runs: 49 to 355 s each on 8 vCPUs (AMD EPYC, Intel Xeon).", "HSE06 band edges, in the primitive cell (4 atoms): 11 s on 32 vCPUs (AMD EPYC).", "r²SCAN band edges, in the primitive cell, 2 runs (4 atoms): 6 to 9 s each on 32 vCPUs (AMD EPYC).", "HSE06 relaxation, in the main cell, 32 runs: 6 to 27 s each on one H100.", "r²SCAN relaxation, in the large cell: 58 s on 32 vCPUs (AMD EPYC).", "r²SCAN relaxation, in the large cell, 5 runs: 6 to 10 s each on one H100."]}